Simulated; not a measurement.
{"formula": "Ti3B4", "space_group": "Immm", "property": "dilute substitutional solute", "of": {"solute": "Mg", "on_the_site_of": "Ti"}, "method": {"name": "r²SCAN supercell, relaxed in a fixed cell and corrected for its strain", "program": "dft", "known_error": "In pure non-magnetic metals, plain r²SCAN missed 22 measured heats of solution by 0.13 eV on average and up to 0.5, 32 changes of volume by 0.6 Å³ and up to 3.8, with transition metals' the worst, and 18 bindings with a vacancy by 0.07 eV and up to 0.2, and all three heats at saturation were 0.3 to 0.7 eV too high; no compound was checked."}, "notes": ["One atom of Mg took the place of one of Ti in a supercell of 105 atoms that repeats every 9.8 Å, and the atoms were relaxed in the fixed cell. Each of two unlike sites was calculated.", "An element's sites are numbered in the order in which the structure lists them."], "structure": {"cell": {"a": 3.033, "b": 3.256, "c": 13.721}, "sites": [["Ti", "2a", 0, 0, 0], ["Ti", "4j", 0.5, 0, 0.1852], ["B", "4i", 0, 0, 0.4357], ["B", "4j", 0.5, 0, 0.3683]], "relaxed_in": "r²SCAN", "starting_structure": "a calculated one from the Materials Project"}, "values": {"replaces": "Ti", "site": ["Ti", "4j", 0.5, 0, 0.1852], "heat_of_solution_from_its_element_eV": 2.43, "chemical_potential_of_the_replaced_atom_for_that_heat_from_its_element_eV": -0.26, "heat_of_solution_at_saturation_eV": 2.43, "change_of_volume_Å3_per_solute_atom": 1.8}, "ground_state": {"method": "r²SCAN", "program": "dft", "energy_above_hull_meV_per_atom": 0, "magnetic_order": "none"}, "notes_on_the_results": {"notes": ["Its heat of solution on Ti2 is 2.43 eV, counted from hcp Mg (space group P6_3/mmc). That is for the growth of the host that favours the solute most, with a chemical potential, counted from the element at 0 K, of −0.26 eV for Ti, in equilibrium with solid TiB₂ from the Materials Project. The heat would be 3.21 eV on Ti1. None of the compounds of Mg that were calculated would form first in that growth, so the heat at saturation is the same. The higher the heat at saturation, the less dissolves there. The other elements' sites weren't calculated, and may be cheaper.", "With the Mg on Ti2, relaxing moves the nearest atoms: 7 B by 0.04 Å outwards on average. The Mg ends 0.03 Å off the site, and as nearest neighbours has 7 B at 2.37 to 2.54 Å. By the cell's stress and the host's bulk modulus, each atom of Mg would swell the crystal by 1.8 Å³, or 19% of a mean atom's volume. This state has no moments, and no run started with one on the solute.", "On Ti1 the Mg would change the volume by +2.4 Å³, and has 12 B at 2.42 to 2.46 Å.", "No site between the atoms was calculated. Each cell was relaxed again after the Mg had been pushed 0.3 Å off its place, so that no symmetry could hold it. That gained no more than 0.02 eV. A lower form may still have been missed. Zero-point motion and the entropy of vibrations are left out."]}, "run_times": {"this_property": ["Choice of a supercell: 2 s on 16 vCPUs (Intel Xeon).", "r²SCAN single point, 7 runs: from 14 s (7 atoms, 2,160 k-points) to 2.5 min (105 atoms, 144 k-points) on 16 vCPUs (AMD EPYC), summing to 7.2 min.", "r²SCAN relaxation in a fixed cell, 6 runs (105 atoms, 3×3×3 k-mesh): from 36 s to 2.2 min (both of those: 5 steps) on 16 vCPUs (AMD EPYC), summing to 7.5 min.", "Together these used 3.9 vCPU-hours.", "Its runs, timed or not, include those on the perfect crystal, but not any shared ones behind its elements' energies and its competing phases."]}}